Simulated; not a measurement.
{"formula": "Y8GaAl2", "space_group": "C2/m", "property": "magnetic ground state among collinear orders", "method": {"name": "r²SCAN", "program": "dft", "known_error": "On metals with no moment on V to Ni or in an f shell in our tests, it told rightly whether a magnet has a net moment or is an antiferromagnet in 4 of 7, gave moments to 7 of 18 that have no magnetic order, and made weak magnets' moments several times too large. Its competing phases and elements may have used any of our builds. Put on one zero, their energies agreed within 0.13 meV per atom in nine of ten, but about one magnetic run in fifty ended in another state."}, "notes": ["The moments are spins alone, and a site's is that within a sphere whose radius is about 0.4 of its atom's shortest bond.", "A label such as Y2 counts that element's sites, in the structure's order."], "caution": "Some of these results are doubtful; see the notes after them.", "values": {"magnetic_order": "ferromagnetic", "kind_of_order_is_decided_in_this_method": true, "net_moment_μB_per_formula_unit": 0.83, "magnetisation_T": 0.031, "site_moments_μB": {"Y2": 0.11, "Y3": 0.05, "Y4": 0.03}, "spin_polarisation_at_fermi_level_percent": -19, "list_of_orders": [{"order": "parallel spins", "energy_meV_per_magnetic_atom": 0}, {"order": "no moments", "energy_meV_per_magnetic_atom": 9.8}]}, "structure": {"cell": {"a": 18.767, "b": 5.066, "c": 6.725, "beta": 104.58}, "sites": [["Y", "4i", 0.0918, 0, 0.4598], ["Y", "4i", 0.1564, 0, 0.9768], ["Y", "4i", 0.2896, 0, 0.6912], ["Y", "4i", 0.4773, 0, 0.2228], ["Ga", "2a", 0, 0, 0], ["Al", "4i", 0.316, 0, 0.2548]], "relaxed_in": "r²SCAN", "starting_structure": "a calculated one from the Alexandria database"}, "ground_state": {"method": "r²SCAN", "program": "dft", "energy_above_hull_meV_per_atom": 64}, "notes_on_the_results": {"notes": ["By their coarse meshes of k-points, the list's energies can be several meV off.", "The polarisation is averaged over about 0.1 eV, and is negative since it favours the minority spin.", "DFT often gives a metal weak moments that the real one lacks, so this one's may not be real.", "This is the lowest state found from 11 collinear starts. The list's distances and energies, per magnetic atom, are from rougher runs with fewer k-points, on the structure relaxed from parallel spins. With the two compared states relaxed and with the full k-points, the best other state lies 6.7 meV per magnetic atom higher. Most of the moment lies outside the spheres of the atoms that count as magnetic, so these energies aren't couplings between those atoms' spins. The atoms that count as magnetic here are 1/4 of the Y."]}}